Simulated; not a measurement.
{"formula": "Cs3Sc2PuTe6", "space_group": "C2/m", "property": "electric field gradients and quadrupole couplings", "method": {"name": "r²SCAN+rVV10", "program": "dft", "known_error": "In our tests on 74 crystals, none a known magnet or with a U, 83 quadrupole couplings lay typically 10% from the measured ones, but small ones can be far off, and in four salts with nearly degenerate d orbitals Fe's Mössbauer splittings were mostly 1.6 to 3 times too large."}, "notes": ["The gradients are for atoms at rest. Vzz is the tensor's principal value of largest size. A coupling is the size of eQVzz/h, for the isotope's tabulated quadrupole moment Q (Stone, IAEA, INDC(NDS)-0833, 2021). A site's number counts its element's sites in the structure's order.", "Spin–orbit coupling is left out, which can move the gradients at and beside Pu and Te. In our tests it moved some heavy elements' by next to nothing, and Bi's in Bi₂Se₃ by over half.", "The remaining notes are on the crystal's structure and ground state.", "A partly filled 5f shell has several states in r²SCAN, and a calculation can end in one that is up to 0.1 eV per atom above the lowest, with another gap and another ranking of the magnetic orders.", "With moments on an open 5f shell, the gap in r²SCAN+rVV10 was typically one to two thirds of HSE06's in our tests, both without spin–orbit coupling, which may narrow them.", "r²SCAN+rVV10 can choose the wrong magnetic order, or give one to a crystal that really has none."], "caution": "Some of these results are doubtful; see the notes after them.", "values": {"sites": {"Cs1": {"Vzz_1e21_V_per_m2": -11.9, "asymmetry": 0.06, "isotope": "133Cs", "quadrupole_coupling_size_MHz": 0.988, "highest_NQR_line_MHz": 0.212}, "Cs2": {"Vzz_1e21_V_per_m2": -11.7, "asymmetry": 0.01, "isotope": "133Cs", "quadrupole_coupling_size_MHz": 0.974, "highest_NQR_line_MHz": 0.209}, "Sc": {"Vzz_1e21_V_per_m2": -0.093, "asymmetry": 0.96, "Vzz_axis": "at 39° to its shortest bond (to Te)", "isotope": "45Sc", "quadrupole_coupling_size_MHz": 0.497, "highest_NQR_line_MHz": 0.096}, "Pu": {"Vzz_1e21_V_per_m2": null}, "Te1": {"Vzz_1e21_V_per_m2": -4.63, "asymmetry": 0.79}, "Te2": {"Vzz_1e21_V_per_m2": -6.26, "asymmetry": 0.53}}}, "structure": {"cell": {"a": 7.655, "b": 13.283, "c": 9.158, "beta": 106.22}, "sites": [["Cs", "2a", 0, 0, 0], ["Cs", "4g", 0, 0.339, 0], ["Sc", "4h", 0, 0.1673, 0.5], ["Pu", "2d", 0, 0.5, 0.5], ["Te", "4i", 0.2113, 0, 0.6834], ["Te", "8j", 0.237, 0.325, 0.6861]], "relaxed_in": "r²SCAN+rVV10", "starting_structure": "a calculated one from the Alexandria database"}, "ground_state": {"method": "r²SCAN+rVV10", "program": "dft", "energy_above_hull_meV_per_atom": 9, "magnetic_order": "antiferromagnetic"}, "notes_on_the_results": {"notes": ["In 10²¹ V/m², Vzz comes out as +8.77 (asymmetry 0.47) at Pu. That isn't given as a value, since the f shell may be partly filled, and this calculation can't be relied on for which of its orbitals are filled.", "The gradients are those of the magnetic state, whose order, uneven filling of the orbitals or slight distortion can give a site a gradient or an asymmetry that the structure's symmetry forbids. Where it makes a site's atoms differ, the largest is given. Vzz runs from −6.26 to −4.55 at Te2. An NQR line leaves out the hyperfine field of that order, which would split it.", "Where the asymmetry is near 1, Vzz's sign and axis say little.", "The remaining notes are on the crystal's structure and ground state.", "The ground state's moments on plutonium are the spins alone, without the orbital moments that spin–orbit coupling brings. The real moments on plutonium, and their order, may be quite different, or they may vanish.", "In its magnetic order, a distortion strains the crystal by up to 0.2%, which is averaged out in the structure that is given.", "The ground state's band edges weren't searched for again with spin–orbit coupling, so its gap with that may be too wide."]}, "run_times": {"this_property": ["r²SCAN+rVV10 single point with electric field gradients (24 atoms, 60 k-points, spin-polarised): 5.2 min on 16 vCPUs (Intel Xeon)."]}}